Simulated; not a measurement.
{"formula": "NaCu2NiCl6", "space_group": "P-1", "property": "relaxed structure and formation energy", "method": {"name": "r²SCAN+U (U = 2.4 eV on Ni)", "program": "dft", "known_error": "On oxides and halides with a U in our tests, it missed measured formation enthalpies by 0.03 eV per atom and volumes by 1% on average. Its competing phases and elements may have used any of our builds. Put on one zero, their energies agreed within 0.13 meV per atom in nine of ten, but about one magnetic run in fifty ended in another state."}, "notes": ["A learned potential took the relaxation's first steps, and DFT finished it. No distortion of lower symmetry was looked for, except any that an order of spins or orbitals brings, so the crystal may be unstable against one.", "The hull is built from a list of measured and predicted phases of these elements, in the same method. Most of those were relaxed by a learned potential and then loosely by DFT, which in a few left the potential's cell as it was.", "The energies of the metals with a U, and of O₂, F₂ and Cl₂, each have a shift that is fitted to measured formation enthalpies.", "A label such as Cl1 counts that element's sites, in the structure's order.", "The formation energy is relative to bcc Na, fcc Cu, Ni's fitted energy and Cl₂'s fitted energy.", "Our list of phases has no other structure of this formula, so none was compared.", "r²SCAN binds monovalent Cu in halides too weakly against divalent Cu and the metal, by 0.3 to 0.5 eV for each Cu atom in our tests against measurement. So it makes the real CuCl, CuBr and CuI unstable, and halides with less Cu too stable.", "Its gap is called direct or indirect in the zone of the magnetic cell, which is twice as large as the crystal's primitive cell and folds its bands.", "r²SCAN+U can choose the wrong magnetic order, or give one to a crystal that really has none."], "caution": "Some of these results are doubtful; see the notes after them.", "values": {"formation_energy_eV_per_atom": -1.041, "energy_above_hull_meV_per_atom": 38, "band_gap_eV": 0.09, "gap_is_direct": true, "least_direct_gap_eV": 0.09, "density_g_per_cm3": 3.25, "volume_Å3_per_atom": 21.56, "magnetic_order": "antiferromagnetic", "kind_of_order_is_decided_in_this_method": true, "net_moment_μB_per_formula_unit": 0.0, "dimensions_of_bonding": 3, "is_polar": false, "nearest_neighbours_Å": {"Cu–Cl": 2.34, "Ni–Cl": 2.38, "Na–Cl": 2.8}, "neighbours": {"Na": "6 Cl (4 at 2.80 and 2 at 2.86 Å) [NaCl₆ octahedron, angles 74 to 106°]", "Cu": "6 Cl (5 at 2.34 to 2.60 and 1 at 2.95 Å) [CuCl₆ octahedron, uneven bonds, angles 80 to 102°]", "Ni": "6 Cl (4 at 2.38 and 2 at 2.51 Å) [NiCl₆ octahedron]", "Cl1": "1 Ni at 2.38 Å, 2 Cu at 2.41 and 2.60 Å and 1 Na at 2.80 Å", "Cl2": "2 Cu at 2.37 and 2.43 Å, 1 Ni at 2.51 Å and 1 Na at 2.86 Å", "Cl3": "2 Cu at 2.34 and 2.95 Å, 1 Ni at 2.38 Å and 1 Na at 2.80 Å"}, "shortest_distances_of_other_pairs_Å": {"Na–Cu": 3.4, "Cu–Ni": 3.43, "Cu–Cu": 3.51}, "lowest_mixture_of_other_formulas": [{"formula": "Cu3Cl4", "space_group": "I-42m", "share_of_atoms": 0.35, "formation_energy_eV_per_atom": -0.68, "structure_is_from": "OQMD"}, {"formula": "NiCl2", "space_group": "R-3m", "share_of_atoms": 0.3, "formation_energy_eV_per_atom": -1.044, "structure_is_from": "the Materials Project"}, {"formula": "NaCl", "space_group": "Fm-3m", "share_of_atoms": 0.2, "formation_energy_eV_per_atom": -2.086, "structure_is_from": "the Materials Project"}, {"formula": "CuCl2", "space_group": "C2/m", "share_of_atoms": 0.15, "formation_energy_eV_per_atom": -0.739, "structure_is_from": "the Materials Project"}], "energy_above_that_mixture_meV_per_atom": 38}, "structure": {"cell": {"a": 6.084, "b": 6.107, "c": 7.248, "alpha": 69.73, "beta": 65.39, "gamma": 63.98}, "sites": [["Na", "1a", 0, 0, 0], ["Cu", "2i", 0.1652, 0.1879, 0.4764], ["Ni", "1h", 0.5, 0.5, 0.5], ["Cl", "2i", 0.116, 0.4124, 0.7152], ["Cl", "2i", 0.2381, 0.8813, 0.3063], ["Cl", "2i", 0.4471, 0.7396, 0.7228]], "relaxed_in": "r²SCAN+U (U = 2.4 eV on Ni)", "before_relaxation": {"source": "a calculated one from the Alexandria database", "space_group": "R-3", "cell": {"a": 6.406, "c": 18.804}, "sites": [["Na", "3a", 0, 0, 0], ["Cu", "6c", 0, 0, 0.2332], ["Ni", "3b", 0, 0, 0.5], ["Cl", "18f", 0.0081, 0.3053, 0.4258]]}}, "notes_on_the_results": {"notes": ["The crystal's relaxation began in space group R-3 with 10 atoms in the primitive cell, and didn't keep that symmetry.", "Through its 6 Cl, Na shares faces with 2 Cu, and corners with 6 Cu and 6 Ni. Through its 6 Cl, Cu shares a face with 1 Na, edges with 3 Cu and 3 Ni, and corners with 3 Na. Through its 6 Cl, Ni shares edges with 6 Cu, and corners with 6 Na.", "Occupations of the d shells' natural orbitals, out of 1 for each spin, with U = 2.4 eV on Ni: Ni, majority 1.00 × 5 and minority 1.00 × 3, 0.19, 0.15.", "The electrons with a U may settle in several states, and this is the lowest that a search found in this cell.", "The crystal has moments on Cu, which has no U, and in our tests on such compounds so narrow a gap in r²SCAN+U was typically a seventh of HSE06's."]}, "run_times": {"relaxation_and_ground_state": ["The learned potential PET-OMat, first guess at the structure, which DFT may not use (10 atoms): 7 s on 4 vCPUs (Intel Xeon).", "r²SCAN+U single point, 2 runs (10 atoms, 50 k-points, spin-polarised): 40 to 44 s each on 4 vCPUs (Intel Xeon).", "r²SCAN+U search for the lowest filling of the orbitals, 4 runs (spin-polarised, light settings): from 21 s (10 atoms, 16 k-points) to 5.3 min (20 atoms, 8 k-points) on 4 vCPUs (Intel Xeon), summing to 7.6 min.", "r²SCAN+U relaxation, 9 runs (spin-polarised): from 34 s (20 atoms, 90 k-points, 2 steps) to 3.7 min (20 atoms, 90 k-points, 12 steps) on 16 vCPUs, summing to 12 min.", "r²SCAN+U single point, 14 runs (10 atoms): from 8 s (98 k-points, light settings) to 90 s (4×4×4 k-mesh, spin-polarised, light settings) on 4 vCPUs (Intel Xeon), summing to 6.3 min.", "r²SCAN+U single point, 48 runs (spin-polarised): from 6 s (20 atoms, 49 k-points, light settings) to 5.0 min (40 atoms, 120 k-points) on 16 vCPUs, summing to 29 min.", "r²SCAN+U single point with band energies, 3 runs (20 atoms, 224 k-points, spin-polarised): from 67 s (bands at 15 k-points) to 82 s (bands at 114 k-points) on 16 vCPUs, summing to 3.7 min.", "Together these used 13 vCPU-hours."]}}